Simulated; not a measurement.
{"formula": "MgTiNiCu", "space_group": "F-43m", "property": "Bader charges", "method": {"name": "r²SCAN, with Bader's analysis of the density", "program": "our DFT code", "known_error": "In our tests on over 100 crystals, our DFT code's and VASP's mean charges of an element differed by 0.01 e in the median, and by about 0.3 e at most, in perchlorates, where our DFT code's match a calculation with all the electrons."}, "notes": ["A Bader charge is not an oxidation state: in a salt it's usually smaller, and in an alloy it also counts how the atoms share the space.", "Our own script averages the atoms' charges, and gives any maximum of the density on a bond between two like atoms of a non-metal or metalloid to those atoms.", "Electrons between the atoms, as in an electride, count as an atom's unless the density has a maximum there."], "values": {"mean_charges_e": {"Mg": 1.57, "Ti": 1.29, "Ni": -1.56, "Cu": -1.3}, "mean_basin_volumes_Å3": {"Mg": 5.2, "Ti": 10.9, "Ni": 20.2, "Cu": 19.1}}, "structure": {"cell": {"a": 6.05}, "sites": [["Mg", "4a", 0, 0, 0], ["Ti", "4b", 0.5, 0.5, 0.5], ["Ni", "4c", 0.25, 0.25, 0.25], ["Cu", "4d", 0.75, 0.75, 0.75]], "relaxed_in": "r²SCAN", "starting_structure": "a calculated one from the Alexandria database"}, "ground_state": {"method": "r²SCAN", "program": "our DFT code", "energy_above_hull_meV_per_atom": 95, "magnetic_order": "none"}, "run_times": {"this_property": ["Our DFT code, r²SCAN single point with Bader charges (4 atoms, 16×16×16 k-mesh): 28 s on 4 vCPUs (Intel Xeon)."]}}